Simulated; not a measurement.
{"formula": "ZnMnCr4Se8", "space_group": "F-43m", "property": "refractive index and optical absorption", "method": {"name": "r²SCAN by independent particles, moved to HSE06's gap, without excitons, local fields, phonons or spin–orbit coupling", "program": "dft", "known_error": "We have no test on magnets, and in our tests on 54 other crystals with direct gaps over 1.2 eV, it missed the refractive index measured below the gap by 3% on average."}, "notes": ["In a magnet one shift for all transitions is crude, and those within an ion's own shell, which colour many such crystals, are missing.", "HSE06 can open a false gap in a magnetic chalcogenide, pnictide or intermetallic compound of V, Cr, Fe, Co or Ni that is really a metal, or make a real gap far too wide: in one of our tests three times the measured one.", "The onsets share the error of HSE06's gap. In our tests on 44 magnetic insulators of 3d metals, HSE06 missed the measured gap, mostly an edge of absorption, by 0.7 eV on average, and was usually too wide.", "Coordinates of k are in the reciprocal axes of the conventional cell.", "The remaining notes are on the crystal's structure and ground state.", "r²SCAN can choose the wrong magnetic order, or give one to a crystal that really has none."], "caution": "Some of these results are doubtful; see the notes after them.", "values": {"refractive_index_at_long_wavelengths": 2.98, "electronic_permittivity": 8.91, "refractive_index_at_589_nm": 3.76, "abbe_number": null, "onset_of_direct_absorption_at_1_per_μm_eV": 1.99, "onset_above_band_gap_eV": 0.78, "onset_of_direct_absorption_at_10_per_μm_eV": 2.21, "direct_absorption_at_589_nm_per_μm": 6.1, "efficiency_of_an_ideal_solar_cell_0.5_μm_thick_by_direct_absorption_percent": 12.8}, "structure": {"cell": {"a": 10.598}, "sites": [["Zn", "4a", 0, 0, 0], ["Mn", "4c", 0.25, 0.25, 0.25], ["Cr", "16e", 0.6251, 0.6251, 0.6251], ["Se", "16e", 0.3857, 0.3857, 0.3857], ["Se", "16e", 0.8656, 0.8656, 0.8656]], "relaxed_in": "r²SCAN", "starting_structure": "a guess, made by putting other elements into another crystal's structure, and relaxing or resizing it with learned potentials"}, "ground_state": {"method": "r²SCAN", "program": "dft", "energy_above_hull_meV_per_atom": 0, "magnetic_order": "ferromagnetic"}, "notes_on_the_results": {"notes": ["Every transition is moved up by 0.67 eV, which makes the least direct gap 1.81 eV, as in HSE06. The band gap in HSE06 is 1.21 eV, and without phonons nothing is absorbed between the two.", "The transition across r²SCAN's least direct gap, at a point near k = (0.71, 0, 0), is weak: its Kane energy 2|p|²/m is 0.02 eV, as a mean over polarisations. That is summed over the 2 transitions within about 0.03 eV of the lowest. The first transition at that point whose mean Kane energy is 1 eV or more lies 0.32 eV higher.", "Up to 9 eV, the mean ε₂, smoothed, has peaks of 8.3 at 2.7 eV, 10 at 4.0 eV and 9.4 at 5.1 eV.", "Light of 589 nm lies above the direct gap, so the index there is the real part of a complex one, which we haven't tested and which can change fast with the wavelength. The index rises by 0.2355 from 656 to 486 nm, for an Abbe number of 11.7, which doesn't count, since the crystal absorbs at or near those wavelengths.", "Sunlight (AM1.5G) offers 39.7 mA/cm² above the band gap of 1.21 eV, of which a film 500 nm thick on a mirror, with no reflection at its front, absorbs 15.7 by direct transitions. With only the radiative loss of a perfect absorber with that gap, a film's efficiency would be 12.8%. With so indirect a gap a real film also absorbs with a phonon's help, as silicon does, and could be far more efficient.", "The remaining notes are on the crystal's structure and ground state.", "The gap depends on the magnetic order: on the k-points of the final runs in r²SCAN, an order with opposed spins at +9.5 meV per Mn or Cr atom has a gap about 0.4 eV wider than the given order's.", "Without a U, the gap in r²SCAN of a compound with moments on an open d shell can be several times too narrow."]}, "run_times": {"this_property": ["HSE06 single point with band energies (14 atoms, 3×3×3 k-mesh, bands at 5 k-points, spin-polarised): 95 s on 16 vCPUs (AMD EPYC).", "PBEsol+U single point, 6 runs (14 atoms, 2×2×2 k-mesh, spin-polarised): 7 to 15 s each on 4 vCPUs (AMD EPYC), summing to 69 s.", "PBEsol+U search for the lowest filling of the orbitals (14 atoms, 2×2×2 k-mesh, spin-polarised, light settings): 8 s on 4 vCPUs (AMD EPYC).", "HSE06 single point with band energies (14 atoms, 3×3×3 k-mesh, bands at 5 k-points, spin-polarised): 3.9 min on 16 vCPUs (AMD EPYC).", "r²SCAN single point with independent-particle optics, 2 runs (14 atoms, 128 k-points, spin-polarised): 72 s (1 k-point for the optics, 46 empty bands) and 13 min (82 empty bands) on 4 vCPUs (AMD EPYC).", "Together these used 2.5 vCPU-hours."]}}